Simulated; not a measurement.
{"formula": "Zn3BeSe4", "space_group": "I-42m", "property": "point defect", "of": {"defect": "Se vacancy"}, "method": {"name": "r²SCAN supercell at one k-point, searched from several starting structures in PBEsol, corrected for its size, and set against HSE06's band edges", "program": "VASP 6.6.1, with our DFT code for the band edges and the permittivity, and pydefect 0.10.1 for the correction", "known_error": "Seven anion vacancies' levels were 0.6 eV from measured ones on average; formation energies were 0.5 eV off for Schottky and Frenkel pairs, nearly all in halides, and a like calculation of neutral oxygen vacancies was 0.8 eV off."}, "notes": ["Charges from +2 to −4 were calculated, in a supercell of 48 atoms whose images lie 10.4 Å apart. There, at one mean-value k-point, away from Γ, VASP relaxed 20 defect structures with PBEsol, and then, with r²SCAN, the best at each charge that the defect held. A relaxation stops, often at its first step in the second functional, once it is predicted to gain under 4 meV more in the first or 8 meV in the second, and that gain is counted. One that runs out of steps may have up to 50 meV left. The size correction (after Kumagai and Oba) uses a static permittivity of 9.0 to 9.1 by axis.", "The remaining notes are on the crystal's structure and ground state.", "The gap in r²SCAN is typically 20 to 30% too narrow, by our tests."], "caution": "Some of these results are doubtful; see the notes after them.", "values": {"host_band_gap_eV": 2.98, "stable_charges": [2, 0, -2], "transition_levels": [{"charges": "+2/0", "above_valence_band_eV": 1.25, "below_conduction_band_eV": 1.73}, {"charges": "0/-2", "above_valence_band_eV": 2.57, "below_conduction_band_eV": 0.4}], "formation_energy_with_fermi_level_at_valence_band_top_eV": {"+2": -0.48, "+1": 1.21, "0": 2.02, "-1": 4.69, "-2": 7.17, "-3": 10.86}, "formation_energy_with_fermi_level_in_mid_gap_eV": 2.02, "growth_for_these_energies": {"favours_the_defect": "most", "chemical_potentials_from_elements_at_0_K_eV": {"Se": -1.7}, "in_equilibrium_with": ["the phases into which the crystal would decompose, in its place", "elemental Zn", "solid ZnSe from the Materials Project"]}, "opposite_growth": {"chemical_potentials_from_elements_at_0_K_eV": {"Se": 0.0}, "in_equilibrium_with": ["the phases into which the crystal would decompose, in its place", "elemental Se"], "adds_to_formation_energy_eV": 1.7}, "capture_of_a_carrier": {"charge_before": 1, "captures": "hole", "zero_phonon_line_eV": 1.69, "relaxation_energy_eV": 1.17, "mean_phonon_energy_meV": 16, "huang_rhys_factor": 73.1, "classical_barrier_to_nonradiative_capture_eV": 0.06, "emission_peak_if_radiative_eV": null, "emission_width_at_300_K_eV": null}}, "structure": {"cell": {"a": 5.542, "c": 11.049}, "sites": [["Zn", "2a", 0, 0, 0], ["Zn", "4d", 0, 0.5, 0.25], ["Be", "2b", 0, 0, 0.5], ["Se", "8i", 0.2342, 0.2342, 0.3815]], "relaxed_in": "r²SCAN", "starting_structure": "a calculated one from the Alexandria database"}, "ground_state": {"method": "r²SCAN", "program": "our DFT code", "energy_above_hull_meV_per_atom": 10, "magnetic_order": "none"}, "notes_on_the_results": {"notes": ["Aligned by the mean electrostatic potential, HSE06's valence-band top lies 0.33 eV below r²SCAN's, and its conduction-band bottom 0.18 eV above r²SCAN's, whose gap is 2.47 eV with the supercell's settings. Unless it is said below, a deep level stays put while those edges move, so its depth changes by that edge's shift.", "The level (+2/0) takes more than one electron at once (negative U), and there the charge +1 lies 0.44 eV higher. The level (0/−2) takes more than one electron at once (negative U), and there the charge −1 lies 0.10 eV higher.", "At a charge of +2, its nearest Be (at first 2.25 Å away) moves about 0.6 Å outwards, and its 3 nearest Zn (at first 2.45 Å away) move about 0.55 Å outwards. At a charge of 0, its nearest Be (at first 2.25 Å away) moves about 0.55 Å outwards, and its 3 nearest Zn (at first 2.45 Å away) move about 0.55 Å inwards. At a charge of −2, one Zn atom nearby moves 1.5 Å towards the site, and then has 1 Be at 2.32 Å, 2 Se at 2.82 Å and 2 Zn at 2.88 to 3.08 Å, while one other Zn atom moves 0.9 Å towards the site.", "These energies put the crystal 10 meV per atom above its competing phases of other formulas, which is within the functional's error, so it is taken as level with them, which narrows the chemical potentials' range or fixes them.", "At a charge of +1 the defect can capture a hole from the valence-band top, which frees 1.69 eV. The atoms then move, by 7.7 amu^½ Å in mass-weighted distance, and give 1.17 eV to phonons, so the emission peaks at 0.52 eV. Of that relaxation, 0.16 eV is the correction for the cell's size, mostly for the ions' polarisation beyond it. The motion and its forces are only those within the cell. By the forces that set off that motion, the phonons' mean energy is 16 meV, and so the Huang–Rhys factor is 73. That makes the band 0.32 eV wide at half its height in the cold, and 0.59 eV at 300 K. The two states' parabolas cross 0.06 eV up, which is the classical barrier to capture without light. Any error in HSE06's gap passes into these energies. This capture is at the level (+2/+1), 1.69 eV above the valence-band top and 1.28 eV below the conduction-band bottom. That isn't among the levels above, since the state at a charge of +1 misses being stable by 0.44 eV where it comes nearest. In that state, with one unpaired electron and 42% of the atoms' spin on two Zn, its nearest Be (at first 2.25 Å away) moves about 0.5 Å outwards, and its 3 nearest Zn (at first 2.45 Å away) move by up to 0.3 Å outwards and 0.1 Å inwards. Stiff modes rule the phonons' mean energy, so the Huang–Rhys factor is a lower bound. By these energies so much of what the capture frees goes to phonons that it would hardly give light, so its peak and width are only for information. In our tests in GaN, this method's emission peaks were 0.15 to 0.9 eV too low.", "With the Fermi level at the valence-band top, the formation energy is 15.00 eV at a charge of −4. By these runs that charge is never stable, and in a larger cell the defect may not keep it.", "With the Fermi level less than 0.24 eV above the valence-band top its energy is below zero, so it would form until it had pushed the Fermi level back.", "The size correction reaches 2.3 eV, so the energy at a charge of −3 is less sure. Only the nearest neighbours are listed, so longer bonds may be left out. HSE06 often makes so wide a gap too narrow, by a few tenths of an eV or, in the widest, by over 2 eV, so levels may lie further from one edge or both than is given, and one just inside the true gap may be missed. The edges' error also passes into the formation energies of charged states, and of those with a shallow or localised carrier."]}, "run_times": {"this_property": ["Our DFT code, r²SCAN single point (8 atoms, 75 k-points): 7 s on 4 vCPUs (AMD EPYC).", "Our DFT code, HSE06 single point (8 atoms, 75 k-points): 23 s on 16 vCPUs (AMD EPYC).", "Our DFT code, r²SCAN single point with band energies (8 atoms, 147 k-points, bands at 4 k-points): 8 s on 4 vCPUs (AMD EPYC).", "Our DFT code, r²SCAN DFPT Γ-point phonons, permittivity and Born charges with their ground state (8 atoms, 5×5×5 k-mesh, further k-points of its own for the field's response): 26 s on 16 vCPUs (AMD EPYC).", "pydefect, finite-size charge corrections, 24 runs: 2 to 3 s each on 4 vCPUs (AMD EPYC), summing to 50 s.", "Its runs, timed or not, include those on the perfect crystal, and any on an element, but not those behind its hull of competing phases."]}}